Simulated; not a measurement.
{"formula": "KBe2B2O4(BO3)", "space_group": "Pmn2_1", "property": "relaxed structure and formation energy", "method": {"name": "r²SCAN", "program": "dft", "known_error": "On oxides and halides in our tests, it missed measured formation enthalpies by 0.07 eV per atom and volumes by 1% on average. Its competing phases and elements may have used any of our builds. Put on one zero, their energies agreed within 0.13 meV per atom in nine of ten, but about one magnetic run in fifty ended in another state."}, "notes": ["The hull is built from a list of measured and predicted phases of these elements, in the same method. Most of those were relaxed by a learned potential and then loosely by DFT, which in a few left the potential's cell as it was.", "A label such as K1 counts that element's sites, in the structure's order.", "The formation energy is relative to bcc K, hcp Be, α-rhombohedral B and O₂ molecules.", "A real form can lie above another if it is made at high pressure or temperature. DFT can also misrank two forms, as r²SCAN puts rutile above anatase, and hcp Co above bcc.", "The gap in r²SCAN is typically 20 to 30% too narrow, by our tests."], "values": {"formation_energy_eV_per_atom": -2.69, "energy_above_hull_meV_per_atom": 23, "cohesive_energy_eV_per_atom": 6.3, "band_gap_eV": 5.53, "gap_is_direct": false, "least_direct_gap_eV": 5.59, "density_g_per_cm3": 2.3, "volume_Å3_per_atom": 11.21, "magnetic_order": "none", "dimensions_of_bonding": 3, "is_polar": true, "nearest_neighbours_Å": {"B–O": 1.32, "Be–O": 1.57, "K–O": 2.73}, "neighbours": {"K1": "11 O at 2.73 to 3.48 Å and 2 Be at 3.41 Å [4 more O at 3.89 Å]", "K2": "12 O at 2.79 to 3.54 Å [2 more O at 3.72 Å]", "Be1 and Be2": "4 O at 1.57 to 1.67 Å [BeO₄ tetrahedron, angles 106 to 115°]", "B1, B2, B3 and B4": "3 O at 1.32 to 1.40 Å", "O1 and O7": "2 B at 1.38 to 1.40 Å (131 to 138° apart) and 2 K (1 at 2.79 to 3.10 and 1 at 3.45 to 3.48 Å)", "O2, O4 and O5": "1 B at 1.37 to 1.38 Å, 2 Be at 1.63 to 1.67 Å and 1 K at 2.95 to 3.13 Å", "O3": "2 B at 1.40 Å (122° apart) and 1 K at 3.33 Å", "O6": "1 B at 1.38 Å and 2 Be at 1.63 and 1.66 Å", "O8": "1 B at 1.32 Å, 1 Be at 1.57 Å and 1 K at 2.81 Å", "O9": "1 B at 1.33 Å, 1 Be at 1.61 Å and 2 K at 2.73 and 2.95 Å"}, "shortest_distances_of_other_pairs_Å": {"Be–Be": 2.69, "K–B": 3.23}, "lowest_mixture_of_other_formulas": [{"formula": "KBe4(BO3)3", "space_group": "P2/c", "share_of_atoms": 0.654, "formation_energy_eV_per_atom": -2.779}, {"formula": "K5B19O31", "space_group": "C2/c", "share_of_atoms": 0.235, "formation_energy_eV_per_atom": -2.596, "structure_is_from": "the Materials Project"}, {"formula": "K2B4O7", "space_group": "P-1", "share_of_atoms": 0.111, "formation_energy_eV_per_atom": -2.569, "structure_is_from": "the Materials Project"}], "energy_above_that_mixture_meV_per_atom": 23}, "measured": ["Measured at an unlisted temperature: a = 7.639 Å, b = 17.464 Å and c = 4.376 Å (Wang et al., Journal of the American Chemical Society, 2010; COD 4102583). The relaxed volume is 0.2% smaller. In the measured cell, the relaxed fractional coordinates put every atom within 0.13 Å of its measured place.", "Measured: volume 11.23 Å³/atom (293 K, diffraction)."], "structure": {"cell": {"a": 7.633, "b": 17.46, "c": 4.373}, "sites": [["K", "2a", 0, 0.135, 0], ["K", "2a", 0, 0.6453, 0.3925], ["Be", "4b", 0.1759, 0.4628, 0.2904], ["Be", "4b", 0.189, 0.9582, 0.9834], ["B", "2a", 0, 0.4908, 0.7978], ["B", "2a", 0, 0.9794, 0.4867], ["B", "4b", 0.1601, 0.8146, 0.0487], ["B", "4b", 0.1657, 0.3069, 0.3948], ["O", "2a", 0, 0.2751, 0.4345], ["O", "2a", 0, 0.492, 0.1102], ["O", "2a", 0, 0.8296, 0.1914], ["O", "2a", 0, 0.9726, 0.8], ["O", "4b", 0.1556, 0.4921, 0.6429], ["O", "4b", 0.1575, 0.9859, 0.3358], ["O", "4b", 0.1954, 0.7378, 0.001], ["O", "4b", 0.2054, 0.3739, 0.272], ["O", "4b", 0.236, 0.1276, 0.467]], "relaxed_in": "r²SCAN", "before_relaxation": {"source": "a measured one from the Crystallography Open Database", "space_group": "Pmn2_1", "cell": {"a": 7.639, "b": 17.464, "c": 4.376}, "sites": [["K", "2a", 0, 0.1374, 0], ["K", "2a", 0, 0.647, 0.4303], ["Be", "4b", 0.176, 0.4627, 0.3357], ["Be", "4b", 0.1886, 0.9582, 0.9809], ["B", "2a", 0, 0.4909, 0.8418], ["B", "2a", 0, 0.9801, 0.4838], ["B", "4b", 0.1603, 0.8156, 0.0619], ["B", "4b", 0.1653, 0.3069, 0.4352], ["O", "2a", 0, 0.2756, 0.4771], ["O", "2a", 0, 0.4912, 0.1556], ["O", "2a", 0, 0.8308, 0.2018], ["O", "2a", 0, 0.9728, 0.796], ["O", "4b", 0.1553, 0.4927, 0.6878], ["O", "4b", 0.1573, 0.9866, 0.3319], ["O", "4b", 0.1974, 0.7389, 0.0359], ["O", "4b", 0.2063, 0.3738, 0.3214], ["O", "4b", 0.2377, 0.1281, 0.4695]]}}, "notes_on_the_results": {"notes": ["DFT reaches this structure both by itself and after a learned potential has taken the relaxation's first steps. No distortion of lower symmetry was looked for, except any that an order of spins or orbitals brings, so the crystal may be unstable against one.", "Through its 4 O, each Be shares corners with 3 Be (Be–O–Be 110 to 120°) and 4 B. Through their 3 O, B1 and B2 each share corners with 6 Be. Through their 3 O, B3 and B4 each share corners with 1 Be and 2 B (B–O–B 122 to 138°). That count leaves out K.", "Another structure of this formula, a measured one (COD 4102582) in space group C2/c, lies 14 meV per atom below the crystal. That structure has a formation energy of −2.704 eV per atom and 10.7 Å³ per atom, and is listed with 26 atoms in its primitive cell. On its own mesh of k-points, that structure's gap is 6.2 eV in r²SCAN.", "The relaxed crystal is itself among the listed phases, one from the Materials Project, and the Materials Project or the COD lists a sample in its space group.", "No moments survive from a start with parallel spins.", "The band gap is indirect, from the zone-boundary point k = (0.5, 0.5, 0) to Γ. The least direct gap lies at Γ. Here k is in the reciprocal axes of the conventional cell."]}, "run_times": {"relaxation_and_ground_state": ["The learned potential PET-MAD, first guess at the structure, which DFT may not use (52 atoms): 26 s on 4 vCPUs (AMD EPYC).", "r²SCAN single point, 3 runs (52 atoms): from 15 s (16 k-points, spin-polarised) to 24 s (80 k-points) on 16 vCPUs (AMD EPYC), summing to 54 s.", "r²SCAN relaxation, 2 runs (52 atoms): 16 s (12 k-points, 5 steps) and 23 s (16 k-points, 8 steps) on 16 vCPUs (AMD EPYC).", "r²SCAN single point with band energies, 2 runs (52 atoms, 16 k-points): 21 s (bands at 30 k-points) and 25 s (bands at 42 k-points) on 16 vCPUs (AMD EPYC).", "Together these used 39 vCPU-minutes."]}}